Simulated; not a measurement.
{"molecule": "MoCp2(NH2)", "what": "How amidobis(cyclopentadienyl)molybdenum ionises, takes up an electron and breaks into ions, in the gas", "formula": "C10H12MoN", "ligands": {"Cp": "cyclopentadienyl", "NH2": "amido"}, "about": "Each species is calculated as one molecule in vacuum, in its lowest form found. Molecules are chosen to fill series, and some have never been made.", "series": ["The ions of Mo(NH2)X2, in the gas", "The ions of MoCp2X, in the gas", "The ions of MoCpₙ(NH2), in the gas", "The ions of MoCp₃₋ₙ(NH2)ₙ, in the gas", "The ions of MoCp2(NH2)ₙ, in the gas", "Ions by the loss of X from Mo(NH2)X2, in the gas", "Ions by the loss of Cp from MoCp2X, in the gas", "Ions by the loss of Cp from MoCp2(NH2)ₙ, in the gas", "Ions by the loss of NH2 from Mo(NH2)X2, in the gas", "Ions by the loss of X from MoCp2X, in the gas", "Ions by the loss of NH2 from MoCpₙ(NH2), in the gas", "Ions by the loss of NH2 from MoCp₃₋ₙ(NH2)ₙ, in the gas"], "method": {"program": "PySCF 2.15.1, with density fitting. Our own code converges most of its orbitals, by direct minimisation, moves the atoms, and does some of its sums in a faster order.", "structures": "Relaxed in ωB97X-D3(BJ) and def2-TZVP (def2-SVP on C and H past 12 atoms), with core potentials beyond Kr, and with diffuse s and p functions for an anion. Differences of its forces gave the harmonic vibrations. Hirshfeld's charges and spins rest on spherical, spin-restricted Hartree–Fock atoms in their ground configurations, with fractional fillings.", "search": "A neutral's shapes, conformers and spins were searched with the learned potential OrbMol-v2, and then with DFT. Each ion was relaxed in its likely spins, first in def2-SVP, from the neutral's structure, from forms that the potential proposed and, with up to 8 atoms, from stretched and bent ones. It's the lowest form that any start reached, even if its bonds changed. Other isomers weren't searched for, and may lie lower.", "energies": "Differences of single points on those structures, with all electrons and scalar relativity (X2C), in x2c-TZVPPall with diffuse s, p and d functions (on H, x2c-TZVPall with a diffuse s). Each electronic state is the lowest found in ωB97X-D3(BJ), and the other methods start from it. Open shells are unrestricted, and so is a singlet where that was found to lower it. The main method is ωB97M-V, whose VV10 term is added after convergence, and B2GP-PLYP is a double hybrid. Each species has the spin that is lowest in ωB97M-V, unless all three other functionals put another lower. PBE0, and r²SCAN more so, tend to spread a hole or an extra electron too widely, which makes such ions too stable. An anion counts only if it holds its electron, in ωB97M-V and at its own structure, since the energy of one that doesn't depends on the basis.", "shared_terms": "Every method's value includes the same spin–orbit shift, from two-component X2C with Boettger's screening, in a split-valence basis, with 30% exact and 70% non-collinear Slater exchange, whose spin part is scaled where a transition metal's spin would otherwise change. In tests that scaling itself lowered a state by up to 0.14 eV (2% of an ionisation energy), and which states had it isn't recorded. The shift can also miss much of a degenerate level's lowering, which matters most in small radicals of heavy metals. Adiabatic values and thresholds are for 0 K, with the same unscaled zero-point energies. Vertical ones have none. An affinity is positive where the anion lies below the neutral.", "neutrals_whose_search_was_refined_in_PBE0-D3(BJ)_in_dft": ["Cp", "MoCp2", "NH2"]}, "checks_against_measurements": ["On 24 measured vertical ionisation energies of transition metals' compounds (d⁰ and d¹⁰ halides and oxides, metallocenes and two carbonyls), ωB97M-V is off by a mean of 0.22 eV (2.3%), which passes the limit of 5% that was set beforehand, as do its trends. It had no case like this one, so this counts as unchecked.", "On 23 measured adiabatic ionisation energies of transition metals' compounds (small oxides, carbonyls, Cp compounds and three monofluorides), ωB97M-V is off by a mean of 0.22 eV (2.9%), which passes the limit of 5% that was set beforehand, as do its trends. It had no case like this one, so this counts as unchecked.", "On 36 measured adiabatic electron affinities of transition metals' compounds (mostly oxides and carbonyls, with only two halides), ωB97M-V is off by a mean of 0.20 eV (9.8%), which passes the limit of 12% that was set beforehand, as do its trends. It had no case like this one, so this counts as unchecked.", "On 14 measured vertical detachment energies (two thirds of them of metal halides' closed-shell anions), ωB97M-V is off by a mean of 0.13 eV (2.7%), but that is too few to judge. It gave no value for 1 more. Its mean signed error is -2.0%, and its largest is 0.22 eV. Its differences between related molecules are 17% off, and 5 of the 5 that are clearly not zero have the right sign. The other methods' mean errors are PBE0-D3(BJ) 11.1% on 14, r²SCAN-D4 15.0% on 14, B2GP-PLYP-D3(BJ) 5.4% on 14, CCSD(T) 1.2% on 14.", "On 16 measured thresholds of dissociative ionisation (of halomethanes, three hydrides and three carbonyls), ωB97M-V is off by a mean of 0.25 eV (2.1%), which passes the limit of 3% that was set beforehand, as do its trends. It had no case like this one, so this counts as unchecked.", "Vertical affinities and the other thresholds have no check of their own."], "check_of_the_search": "120 of these molecules, of up to 25 atoms, were drawn at random and calculated again from other starts, with twice the search. Of 63 main-group ones, 59 kept their ionisation energies and adiabatic affinity within 0.05 eV (about 0.5% of an ionisation energy), and in 1 a value changed by over 0.2 eV or only one search found the ion. Of 57 with a transition metal, 54 kept their ionisation energies and adiabatic affinity within 0.05 eV (about 0.5% of an ionisation energy), and in none a value changed by over 0.2 eV or only one search found the ion.", "check_in_a_second_code": "Psi4 1.11 repeated ωB97M-V's single points for 56 small molecules drawn at random, from its own first guess and with no search for the electronic state. Of 99 adiabatic ionisation energies and affinities, 88 agree within 0.02 eV (about 0.2% of an ionisation energy, or 1% of an affinity), and 9 differ by over 0.1 eV. In 8 of those Psi4's total energies are the higher, as they would be if it stopped in a higher state. The median difference is 0.3 meV. ", "doubts": ["Some of these results are doubtful; see the notes after them."], "ionisation": {"vertical_ionisation_energy": {"eV": {"ωB97M-V": 5.27, "PBE0-D3(BJ)": 5.27, "r²SCAN-D4": 5.24, "B2GP-PLYP-D3(BJ)": 5.07}, "agreement": "They agree on its sign, and span 0.20 eV (4% of ωB97M-V's).", "of_which_eV": {"spin–orbit": 0.0}}, "adiabatic_ionisation_energy": {"eV": {"ωB97M-V": 5.18, "PBE0-D3(BJ)": 5.17, "r²SCAN-D4": 5.18, "B2GP-PLYP-D3(BJ)": 4.99}, "agreement": "They agree on its sign, and span 0.19 eV (4% of ωB97M-V's).", "of_which_eV": {"zero-point": 0.13, "spin–orbit": 0.0}}, "the_ion's_relaxation_from_the_neutral's_structure_in_ωB97M-V_eV": -0.22, "the_orbital_that_is_emptied_in_ωB97M-V": {"percent_on": {"Mo 4d": 60, "N 2p": 21, "C 2p": 17}, "rms_radius_Å": 1.7, "without_that_electron_it_is_a": "singlet"}}, "attachment": {"adiabatic_electron_affinity": {"eV": {"ωB97M-V": 0.54, "PBE0-D3(BJ)": 0.54, "r²SCAN-D4": 0.55, "B2GP-PLYP-D3(BJ)": 0.72}, "agreement": "They agree on its sign, and span 0.18 eV (33% of ωB97M-V's).", "of_which_eV": {"zero-point": 0.07, "spin–orbit": 0.0}}, "anion's_vertical_detachment_energy": {"eV": {"ωB97M-V": 0.9, "PBE0-D3(BJ)": 0.83, "r²SCAN-D4": 0.85, "B2GP-PLYP-D3(BJ)": 1.05}, "agreement": "They agree on its sign, and span 0.22 eV (24% of ωB97M-V's).", "of_which_eV": {"spin–orbit": 0.0}}, "the_extra_electron's_orbital_in_the_relaxed_anion_in_ωB97M-V": {"percent_on": {"Mo 4d": 79, "C 2p": 13, "Mo 5s": 4}, "rms_radius_Å": 1.6, "without_that_electron_it_is_a": "doublet"}, "notes": ["At the neutral's structure, MoCp2(NH2)⁻ isn't bound in these calculations, so no vertical affinity is given."]}, "breaking": {"a_threshold_is": "The least energy that an electron has to bring, for two parts at rest in their lowest forms. An ion can appear later than that, since no barrier or rate of breaking is calculated, and attachment happens only at the molecule's resonances, which aren't calculated either. A negative threshold means that the step gives out energy. To break a bond into neutrals or an ion pair, an electron usually has to excite the molecule first, which can take several eV more than the energy given. Only the breaks that are listed were calculated, and another, such as one within a ligand or the loss of H2 or HX, may need less.", "breaks": [{"parts": [{"species": "MoCp(NH2)", "name": "amido(cyclopentadienyl)molybdenum", "spins": {"MoCp(NH2)": "triplet", "MoCp(NH2)⁺": "quartet", "MoCp(NH2)⁻": "doublet"}, "in_ωB97M-V_eV": {"adiabatic ionisation energy": 6.0, "adiabatic electron affinity": 0.37}}, {"species": "Cp", "name": "cyclopentadienyl radical", "spins": {"Cp": "doublet", "Cp⁺": "triplet", "Cp⁻": "singlet"}, "in_ωB97M-V_eV": {"adiabatic ionisation energy": 8.32, "adiabatic electron affinity": 1.78}}], "thresholds": [{"bond dissociation energy at 0 K": "MoCp2(NH2) → MoCp(NH2) + Cp", "eV": {"ωB97M-V": 3.52, "PBE0-D3(BJ)": 3.39, "r²SCAN-D4": 3.35, "B2GP-PLYP-D3(BJ)": 3.74}, "agreement": "They agree on its sign, and span 0.39 eV (11% of ωB97M-V's).", "of_which_eV": {"zero-point": -0.25, "spin–orbit": 0.0}}, {"dissociative ionisation": "e⁻ + MoCp2(NH2) → MoCp(NH2)⁺ + Cp + 2 e⁻", "eV": {"ωB97M-V": 9.52, "PBE0-D3(BJ)": 9.29, "r²SCAN-D4": 9.25, "B2GP-PLYP-D3(BJ)": 9.75}, "agreement": "They agree on its sign, and span 0.50 eV (5% of ωB97M-V's).", "of_which_eV": {"zero-point": -0.19, "spin–orbit": 0.0}, "dissociation_energy_of_MoCp2(NH2)⁺_into_these_in_ωB97M-V_eV": 4.34}, {"dissociative ionisation": "e⁻ + MoCp2(NH2) → MoCp(NH2) + Cp⁺ + 2 e⁻", "eV": {"ωB97M-V": 11.83, "PBE0-D3(BJ)": 11.63, "r²SCAN-D4": 11.54, "B2GP-PLYP-D3(BJ)": 11.92}, "agreement": "They agree on its sign, and span 0.38 eV (3% of ωB97M-V's).", "of_which_eV": {"zero-point": -0.17, "spin–orbit": 0.0}, "dissociation_energy_of_MoCp2(NH2)⁺_into_these_in_ωB97M-V_eV": 6.65}, {"dissociative attachment": "e⁻ + MoCp2(NH2) → MoCp(NH2)⁻ + Cp", "eV": {"ωB97M-V": 3.14, "PBE0-D3(BJ)": 3.13, "r²SCAN-D4": 3.01, "B2GP-PLYP-D3(BJ)": 3.62}, "agreement": "They agree on its sign, and span 0.61 eV (19% of ωB97M-V's).", "of_which_eV": {"zero-point": -0.31, "spin–orbit": 0.0}, "dissociation_energy_of_MoCp2(NH2)⁻_into_these_in_ωB97M-V_eV": 3.68}, {"dissociative attachment": "e⁻ + MoCp2(NH2) → MoCp(NH2) + Cp⁻", "eV": {"ωB97M-V": 1.73, "PBE0-D3(BJ)": 1.66, "r²SCAN-D4": 1.66, "B2GP-PLYP-D3(BJ)": 1.9}, "agreement": "They agree on its sign, and span 0.24 eV (14% of ωB97M-V's).", "of_which_eV": {"zero-point": -0.24, "spin–orbit": 0.0}, "dissociation_energy_of_MoCp2(NH2)⁻_into_these_in_ωB97M-V_eV": 2.27}, {"ion pair": "e⁻ + MoCp2(NH2) → MoCp(NH2)⁺ + Cp⁻ + e⁻", "eV": {"ωB97M-V": 7.74, "PBE0-D3(BJ)": 7.56, "r²SCAN-D4": 7.57, "B2GP-PLYP-D3(BJ)": 7.91}, "agreement": "They agree on its sign, and span 0.35 eV (5% of ωB97M-V's).", "of_which_eV": {"zero-point": -0.18, "spin–orbit": 0.0}}]}, {"parts": [{"species": "MoCp2", "name": "bis(cyclopentadienyl)molybdenum", "spins": {"MoCp2": "triplet", "MoCp2⁺": "quartet", "MoCp2⁻": "doublet"}, "in_ωB97M-V_eV": {"adiabatic ionisation energy": 5.86, "adiabatic electron affinity": 0.45}}, {"species": "NH2", "name": "amino radical", "spins": {"NH2": "doublet", "NH2⁺": "triplet", "NH2⁻": "singlet"}, "in_ωB97M-V_eV": {"adiabatic ionisation energy": 11.11, "adiabatic electron affinity": 0.67}}], "thresholds": [{"bond dissociation energy at 0 K": "MoCp2(NH2) → MoCp2 + NH2", "eV": {"ωB97M-V": 2.33, "PBE0-D3(BJ)": 2.25, "r²SCAN-D4": 2.3, "B2GP-PLYP-D3(BJ)": 2.46}, "agreement": "They agree on its sign, and span 0.21 eV (9% of ωB97M-V's).", "of_which_eV": {"zero-point": -0.22, "spin–orbit": 0.0}}, {"dissociative ionisation": "e⁻ + MoCp2(NH2) → MoCp2⁺ + NH2 + 2 e⁻", "eV": {"ωB97M-V": 8.19, "PBE0-D3(BJ)": 8.05, "r²SCAN-D4": 8.14, "B2GP-PLYP-D3(BJ)": 8.36}, "agreement": "They agree on its sign, and span 0.31 eV (4% of ωB97M-V's).", "of_which_eV": {"zero-point": -0.15, "spin–orbit": 0.0}, "dissociation_energy_of_MoCp2(NH2)⁺_into_these_in_ωB97M-V_eV": 3.01}, {"dissociative ionisation": "e⁻ + MoCp2(NH2) → MoCp2 + NH2⁺ + 2 e⁻", "eV": {"ωB97M-V": 13.44, "PBE0-D3(BJ)": 13.34, "r²SCAN-D4": 13.38, "B2GP-PLYP-D3(BJ)": 13.54}, "agreement": "They agree on its sign, and span 0.20 eV (1% of ωB97M-V's).", "of_which_eV": {"zero-point": -0.28, "spin–orbit": 0.0}, "dissociation_energy_of_MoCp2(NH2)⁺_into_these_in_ωB97M-V_eV": 8.25}, {"dissociative attachment": "e⁻ + MoCp2(NH2) → MoCp2⁻ + NH2", "eV": {"ωB97M-V": 1.88, "PBE0-D3(BJ)": 1.76, "r²SCAN-D4": 1.79, "B2GP-PLYP-D3(BJ)": 1.7}, "agreement": "They agree on its sign, and span 0.18 eV (10% of ωB97M-V's).", "of_which_eV": {"zero-point": -0.32, "spin–orbit": 0.0}, "dissociation_energy_of_MoCp2(NH2)⁻_into_these_in_ωB97M-V_eV": 2.42}, {"dissociative attachment": "e⁻ + MoCp2(NH2) → MoCp2 + NH2⁻", "eV": {"ωB97M-V": 1.66, "PBE0-D3(BJ)": 1.71, "r²SCAN-D4": 1.77, "B2GP-PLYP-D3(BJ)": 1.82}, "agreement": "They agree on its sign, and span 0.16 eV (10% of ωB97M-V's).", "of_which_eV": {"zero-point": -0.23, "spin–orbit": 0.0}, "dissociation_energy_of_MoCp2(NH2)⁻_into_these_in_ωB97M-V_eV": 2.2}, {"ion pair": "e⁻ + MoCp2(NH2) → MoCp2⁺ + NH2⁻ + e⁻", "eV": {"ωB97M-V": 7.52, "PBE0-D3(BJ)": 7.51, "r²SCAN-D4": 7.6, "B2GP-PLYP-D3(BJ)": 7.72}, "agreement": "They agree on its sign, and span 0.21 eV (3% of ωB97M-V's).", "of_which_eV": {"zero-point": -0.16, "spin–orbit": 0.0}}]}], "notes": ["In ωB97M-V the lowest dissociative ionisation here is e⁻ + MoCp2(NH2) → MoCp2⁺ + NH2 + 2 e⁻, at 8.19 eV. It's the lowest in the other methods too.", "In ωB97M-V the lowest dissociative attachment here is e⁻ + MoCp2(NH2) → MoCp2 + NH2⁻, at 1.66 eV. Another is lower in PBE0-D3(BJ), r²SCAN-D4 and B2GP-PLYP-D3(BJ)."]}, "structures": [{"species": "MoCp2(NH2)", "spin": "doublet", "⟨S²⟩_in_ωB97M-V": 0.76, "spins_relaxed": ["doublet", "quartet"], "starts_relaxed": {"by the learned potential": 38, "by DFT": 3}, "in_ωB97X-D3(BJ)": {"parts": [{"part": "Mo", "count": 1, "Hirshfeld_charge_e": 0.41, "Hirshfeld_spin": 0.63}, {"part": "Cp", "count": 2, "distances_Å": {"Mo–C": [2.263, 2.293, 2.297, 2.31, 2.313]}, "Hirshfeld_charge_e": -0.09, "Hirshfeld_spin": 0.08}, {"part": "NH2", "count": 1, "distances_Å": {"Mo–N": 2.057}, "Hirshfeld_charge_e": -0.23, "Hirshfeld_spin": 0.21}], "angles_degrees": {"Cp–Mo–Cp": [146], "Cp–Mo–N": [107]}, "zero_point_energy_eV": 5.325, "atoms_Å": "Mo 0.000 0.000 0.000; C 1.684 1.562 0.050; C 1.873 0.686 -1.069; C 0.780 0.844 -1.984; C -0.081 1.817 -1.424; C 0.474 2.257 -0.177; H 2.361 1.698 0.891; H 2.728 0.031 -1.218; H 0.659 0.348 -2.945; H -1.029 2.140 -1.850; H 0.024 2.976 0.504; C -1.089 -2.004 0.365; C -0.535 -1.569 1.613; C 0.872 -1.516 1.489; C 1.184 -1.923 0.150; C -0.031 -2.226 -0.548; H -2.149 -2.103 0.137; H -1.100 -1.287 2.500; H 1.582 -1.258 2.272; H 2.186 -2.020 -0.261; H -0.122 -2.601 -1.565; N -1.843 0.738 0.540; H -2.122 1.702 0.447; H -2.504 0.254 1.124"}}, {"species": "MoCp2(NH2)⁺", "spin": "singlet", "spins_relaxed": ["singlet", "triplet"], "starts_relaxed": {"by the learned potential": 58, "by DFT": 5}, "in_ωB97X-D3(BJ)": {"parts": [{"part": "Mo", "count": 1, "Hirshfeld_charge_e": 0.55}, {"part": "Cp", "count": 2, "distances_Å": {"Mo–C": [2.266, 2.284, 2.285, 2.328, 2.329]}, "Hirshfeld_charge_e": 0.23}, {"part": "NH2", "count": 1, "distances_Å": {"Mo–N": 1.931}, "Hirshfeld_charge_e": -0.02}], "angles_degrees": {"Cp–Mo–Cp": [141], "Cp–Mo–N": [109]}, "zero_point_energy_eV": 5.451, "atoms_Å": "Mo 0.000 0.000 0.000; C 1.809 1.382 0.196; C 2.081 0.396 -0.806; C 1.157 0.559 -1.888; C 0.352 1.684 -1.569; C 0.749 2.185 -0.300; H 2.360 1.541 1.121; H 2.892 -0.327 -0.775; H 1.128 -0.013 -2.814; H -0.463 2.066 -2.185; H 0.294 3.021 0.232; C 0.600 -1.421 1.685; C 1.077 -1.945 0.441; C -0.041 -2.249 -0.400; C -1.208 -1.960 0.354; C -0.818 -1.455 1.624; H 1.201 -1.132 2.545; H 2.119 -2.132 0.195; H -0.010 -2.695 -1.393; H -2.231 -2.071 -0.007; H -1.487 -1.111 2.412; N -1.725 0.846 0.200; H -1.960 1.785 -0.093; H -2.545 0.423 0.615"}}, {"species": "MoCp2(NH2)⁻", "spin": "singlet", "spins_relaxed": ["singlet", "triplet", "quintet"], "starts_relaxed": {"by the learned potential": 90, "by DFT": 7}, "in_ωB97X-D3(BJ)": {"parts": [{"part": "Mo", "count": 1, "Hirshfeld_charge_e": 0.38}, {"part": "Cp", "count": 1, "distances_Å": {"Mo–C": [2.227, 2.227, 2.32, 2.321, 2.339]}, "Hirshfeld_charge_e": -0.51}, {"part": "Cp", "count": 1, "distances_Å": {"Mo–C": [2.215, 2.215, 2.309, 2.309, 2.32]}, "Hirshfeld_charge_e": -0.53}, {"part": "NH2", "count": 1, "distances_Å": {"Mo–N": 2.157}, "Hirshfeld_charge_e": -0.35}], "angles_degrees": {"Cp–Mo–Cp": [147], "Cp–Mo–N": [105, 108]}, "zero_point_energy_eV": 5.254, "atoms_Å": "Mo 0.000 0.000 0.000; C 1.217 1.567 -1.012; C 2.080 0.773 -0.183; C 1.721 0.999 1.193; C 0.639 1.920 1.173; C 0.312 2.295 -0.159; H 1.270 1.653 -2.097; H 2.906 0.150 -0.528; H 2.213 0.588 2.074; H 0.055 2.199 2.047; H -0.437 3.021 -0.468; C -1.375 -1.839 -0.331; C -1.459 -1.005 -1.481; C -0.119 -0.927 -2.008; C 0.744 -1.721 -1.178; C -0.045 -2.305 -0.123; H -2.209 -2.047 0.338; H -2.360 -0.576 -1.917; H 0.170 -0.400 -2.917; H 1.805 -1.907 -1.347; H 0.291 -3.016 0.630; N -1.409 0.169 1.625; H -2.362 0.246 1.283; H -1.391 -0.652 2.222"}}], "notes_on_the_results": {"doubts": ["In the reference determinant of B2GP-PLYP-D3(BJ), MoCp(NH2)⁻ is a mixture of spins (⟨S²⟩ is 1.56, against 0.75 for a pure doublet), which makes B2GP-PLYP-D3(BJ) less sure.", "In B2GP-PLYP-D3(BJ), MoCp(NH2)⁻ slid away from the electronic state that it started in."]}, "run_times": ["search over shapes, conformers and spins, with the learned potential OrbMol-v2, 2 runs (14 to 24 atoms): 128 to 208 s each on 4 vCPUs (AMD EPYC).", "ωB97X-D3(BJ) relaxations of a neutral species, with its vibrations, and its single points in four functionals and with spin–orbit coupling, and its ions at that structure, its Hartree–Fock orbitals and its dipole in small fields, in PySCF, 2 runs (21 to 24 atoms): 2,501 to 2,589 s each on 16 vCPUs (AMD EPYC).", "search over the ions' shapes, conformers and spins, with the learned potential OrbMol-v2, 5 runs (3 to 24 atoms): 16 to 764 s each on 4 vCPUs (AMD EPYC, Intel Xeon).", "ωB97X-D3(BJ) relaxations of a cation, with its vibrations, and its single points in four functionals and with spin–orbit coupling, in PySCF, 2 runs (21 to 24 atoms): 1,775 to 2,165 s each on 16 vCPUs (AMD EPYC).", "ωB97X-D3(BJ) relaxations of an anion, with its vibrations, and its single points in four functionals and with spin–orbit coupling, in PySCF, 2 runs (21 to 24 atoms): 2,529 to 3,522 s each on 16 vCPUs (AMD EPYC, Intel Xeon).", "ωB97X-D3(BJ) relaxations of a neutral species, with its vibrations, and its single points in four functionals and with spin–orbit coupling, and its ions at that structure, its Hartree–Fock orbitals and its dipole in small fields, in PySCF (14 atoms): 1,666 s on 8 vCPUs (Intel Xeon).", "ωB97X-D3(BJ) relaxations of a cation, with its vibrations, and its single points in four functionals and with spin–orbit coupling, in PySCF (14 atoms): 1,072 s on 8 vCPUs (AMD EPYC).", "ωB97X-D3(BJ) relaxations of an anion, with its vibrations, and its single points in four functionals and with spin–orbit coupling, in PySCF (14 atoms): 1,580 s on 8 vCPUs (Intel Xeon).", "ωB97X-D3(BJ) relaxations of a neutral species, with its vibrations, and its single points in four functionals and with spin–orbit coupling, and its ions at that structure, its Hartree–Fock orbitals and its dipole in small fields, in PySCF, 2 runs (3 to 10 atoms): 36 to 519 s each on 4 vCPUs (AMD EPYC).", "ωB97X-D3(BJ) relaxations of a cation, with its vibrations, and its single points in four functionals and with spin–orbit coupling, in PySCF, 2 runs (3 to 10 atoms): 22 to 537 s each on 4 vCPUs (AMD EPYC).", "ωB97X-D3(BJ) relaxations of an anion, with its vibrations, and its single points in four functionals and with spin–orbit coupling, in PySCF, 2 runs (3 to 10 atoms): 26 to 441 s each on 4 vCPUs (AMD EPYC)."]}